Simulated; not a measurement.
{"formula": "Zr2In", "space_group": "C2/m", "property": "plasma frequency and Fermi velocity", "method": {"name": "r²SCAN", "program": "The DFT code and BoltzTraP2 26.3.1", "known_error": "In our tests on 28 metals, its plasma frequencies missed the measured ones by 13% in the median and were mostly too high, most of all in the magnets Fe and FeSn, at 1.7 and 2.6 times the measured."}, "notes": ["BoltzTraP2 interpolated the bands from 1130 irreducible k-points. The sums over the Fermi surface are at 300 K, without spin–orbit coupling. The plasma frequency is Drude's, unscreened. All electrons are taken to have one mean free path λ, which isn't calculated. Correlations that make electrons heavier are left out."], "caution": "The crystal's structure or ground state is in some doubt; see the notes after the results.", "structure": {"cell": {"a": 11.973, "b": 3.283, "c": 7.172, "beta": 104.76}, "sites": [["Zr", "4i", 0.1432, 0, 0.0332], ["Zr", "4i", 0.1892, 0, 0.627], ["In", "4i", 0.4706, 0, 0.6993]], "relaxed_in": "r²SCAN", "starting_structure": "a calculated one from the Alexandria database"}, "values": {"plasma_frequency_eV": 3.09, "rms_fermi_velocity_1e5_m_per_s": 4.03, "resistivity_times_mean_free_path_1e-16_ohm_m2": 22.2, "lowest_plasma_frequency_eV": 2.03, "highest_plasma_frequency_eV": 3.79, "resistivity_times_mean_free_path_along_best_axis_1e-16_ohm_m2": 16.8, "resistivity_times_mean_free_path_along_worst_axis_1e-16_ohm_m2": 44.1}, "ground_state": {"method": "r²SCAN", "program": "dft", "energy_above_hull_meV_per_atom": 49, "magnetic_order": "none"}, "notes_on_the_results": {"notes": ["The plasma frequency is 3.79 eV along b, 3.18 along c and 2.03 normal to the bc plane, with a root mean square of 3.09. On their own k-mesh, these sums have 0.51 states per eV and atom at the Fermi level.", "The resistivity times λ is 16.8 × 10⁻¹⁶ Ω m² along b, 18.9 along c and 44.1 normal to the bc plane, with a harmonic mean of 22.2.", "The remaining notes are on the crystal's structure and ground state.", "Another structure of this formula, one built by analogy in space group P6_3/mmc, lies 40 meV per atom below the crystal."]}, "run_times": {"this_property": ["r²SCAN single point with band energies, 5 runs (6 atoms, 400 k-points): from 11 s (bands at 148 k-points) to 21 s (bands at 1,130 k-points) on 16 vCPUs (Intel Xeon), summing to 82 s.", "BoltzTraP2, band interpolation and Boltzmann transport, 3 runs (6 atoms, 5 bands): from 4 s (148 irreducible k-points) to 8 s (1,130 irreducible k-points) on 4 vCPUs (AMD EPYC), summing to 16 s.", "Together these used 23 vCPU-minutes."]}}